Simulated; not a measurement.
{"formula": "SmIrIn", "space_group": "P-62m", "property": "orbital make-up of the electronic states", "method": {"name": "r²SCAN, with Löwdin's projections of the states", "program": "our DFT code", "known_error": "In our tests on 61 crystals, our DFT code and VASP agreed within 0.05 eV on a centre and 1 point on a share nine times in ten, but another choice of orbitals often changes a share by 10 to 60% of itself, and typically moves a centre by 0.1 eV, or by 0.3 for an early metal's d and 0.7 for a metal's p."}, "notes": ["Our DFT code projects the states on free atoms' orbitals, made orthogonal by Löwdin's method, and our own script averages over energy, so counts and shares are approximate.", "A shell's centre is the mean energy of the middle 80% of its filled states, over all its element's atoms, and its marks are the means around their 10% and 90% points. Its count includes its share of the bonds, so a formally empty shell has one too.", "Energies are from the Fermi level, and states are counted down to −12 eV, or −17 for Sm 5d, In 5s and In 5p. A shell may have gaps between its marks, so its centre is a mean and needn't be a level. Weight in a distant band can pull a mark far out, and the centre too.", "Densities of states are of both spins, and are converged to about 5%, except beside narrow peaks and in dips. Those at the Fermi level are averaged over about 0.1 eV, so beside a steep edge they take in its tail.", "The rest of the states lies in shells that aren't named, such as most elements' outer s, or in no orbital, as between the atoms. Most metals' empty p shells aren't projected on, so their neighbours' counts and shares take in part of that weight.", "The d shell of Sm is wide enough to take in part of the neighbours' states, so its weight in the filled states and at the Fermi level can be too high.", "These states are calculated without spin–orbit coupling, which would split In 5p and Ir 5d.", "The remaining notes are on the crystal's structure and ground state.", "Sm is calculated as trivalent, with its 4f electrons held in the core, so their moment and levels are left out. Its PAW file is pslibrary's, regenerated with an added f projector that was set by agreement with VASP.", "The ground state's values with spin–orbit coupling are our DFT code's without it, plus the changes that VASP finds in r²SCAN, since our DFT code can't add it with our PAW files that hold 4f electrons in the core."], "values": {"filled_shells": {"Sm 5d": {"electrons_per_atom": 2.1, "centre_eV": -2.56, "lower_mark_eV": -5.4, "upper_mark_eV": -0.4}, "Ir 5d": {"electrons_per_atom": 8.2, "centre_eV": -2.27, "lower_mark_eV": -3.5, "upper_mark_eV": -1.2}, "In 5s": {"electrons_per_atom": 1.1, "centre_eV": -6.0, "lower_mark_eV": -8.0, "upper_mark_eV": -2.0}, "In 5p": {"electrons_per_atom": 2.0, "centre_eV": -2.85, "lower_mark_eV": -5.7, "upper_mark_eV": -0.4}}, "states_at_the_fermi_level_per_eV_per_atom": 0.7, "mean_states_per_eV_per_atom_in_ranges_from_the_fermi_level": {"−1.5 to 0 eV": 0.61, "−0.3 to 0 eV": 0.64, "0 to 0.3 eV": 0.62, "0 to 1.5 eV": 0.51}, "shares_at_the_fermi_level_percent": {"Sm 5d": 33, "In 5p": 31, "Ir 5d": 25, "In 5s": 2, "the rest": 9}, "states_at_the_fermi_level_per_eV_per_atom_of_its_element": {"Sm 5d": 0.69, "Ir 5d": 0.53, "In 5s": 0.049, "In 5p": 0.65}}, "structure": {"cell": {"a": 7.523, "c": 4.022}, "sites": [["Sm", "3f", 0.4089, 0, 0], ["Ir", "1a", 0, 0, 0], ["Ir", "2d", "1/3", "2/3", 0.5], ["In", "3g", 0.7474, 0, 0.5]], "relaxed_in": "r²SCAN", "starting_structure": "a calculated one from the Materials Project"}, "ground_state": {"method": "r²SCAN", "program": "our DFT code", "energy_above_hull_meV_per_atom": 0, "magnetic_order_without_4f_moments": "none"}, "notes_on_the_results": {"notes": ["Within 1.5 eV of the Fermi level the density of states, per eV and atom and averaged over about 0.1 eV, is highest (1.17) at −1.35 eV. Within 1.5 eV of the Fermi level it is lowest (0.24) at +1.40 eV."]}, "run_times": {"this_property": ["Our DFT code, r²SCAN single point with density of states (9 atoms, 324 k-points, 1,600-point k-mesh for the density of states): 24 s on 16 vCPUs (AMD EPYC)."]}}